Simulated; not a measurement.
{"series": "Ions by the loss of X from In(NMe2)X, in the gas", "what_changes": "the ligand X", "about": "These values are gathered from the members' own records, and the series may have further members that aren't given here. A pair of members is compared in the methods that have both. The methods disagree on it if two put it in opposite orders, each by more than any stated margin, and it's otherwise too close to tell if one is within that margin. Signs are counted likewise. A percentage is null where the mean size is within the margin. Agreement between methods doesn't show that they're right.", "quantities": [{"quantity": "the threshold at 0 K of dissociative attachment, with the electron on what is lost, in eV", "methods_and_checks": ["A threshold is the least energy that an electron has to bring for the parts at rest, with no barrier or resonance calculated, and a negative one means that the step gives out energy. Single points in PySCF, in a triple-zeta basis with diffuse functions (quadruple zeta for CCSD(T)), on ωB97X-D3(BJ) structures, with a shared spin–orbit shift and, unless the value is vertical, zero-point energy. A member may never have been made. Each ion has the lowest form that any start reached. Other isomers weren't searched for, and may lie lower. Thresholds of attachment aren't checked against measurements."], "members": [{"member": "e⁻ + InH(NMe2) → In(NMe2) + H⁻ (X = H)", "ωB97M-V": 0.34, "PBE0-D3(BJ)": 0.47, "r²SCAN-D4": 0.51, "B2GP-PLYP-D3(BJ)": 0.42, "CCSD(T)": 0.31}, {"member": "e⁻ + InMe(NMe2) → In(NMe2) + CH3⁻ (X = Me)", "ωB97M-V": 0.77, "PBE0-D3(BJ)": 0.88, "r²SCAN-D4": 0.88, "B2GP-PLYP-D3(BJ)": 0.72, "CCSD(T)": 0.7}, {"member": "e⁻ + InCl(NMe2) → In(NMe2) + Cl⁻ (X = Cl)", "ωB97M-V": -1.12, "PBE0-D3(BJ)": -0.99, "r²SCAN-D4": -0.93, "B2GP-PLYP-D3(BJ)": -1.15, "CCSD(T)": -1.21}, {"member": "e⁻ + In(NMe2)2 → In(NMe2) + NMe2⁻ (X = NMe2, dimethylamido)", "ωB97M-V": 0.12, "PBE0-D3(BJ)": 0.19, "r²SCAN-D4": 0.26, "B2GP-PLYP-D3(BJ)": 0.12, "CCSD(T)": 0.13}], "agreement": {"margin": 0.05, "all methods": {"on_each_member's_sign": {"agree": 4, "disagree": 0}, "on_each_pair's_order": {"agree": 6, "disagree": 0}}, "PBE0-D3(BJ) against ωB97M-V": {"on_each_member's_sign": {"agree": 4, "disagree": 0}, "on_each_pair's_order": {"agree": 6, "disagree": 0}, "mean_difference": 0.11, "mean_absolute_difference_as_percent_of_the_mean_size": 18.7, "mean_absolute_difference_in_changes_between_members_as_percent_of_their_mean_size": 3.4}, "r²SCAN-D4 against ωB97M-V": {"on_each_member's_sign": {"agree": 4, "disagree": 0}, "on_each_pair's_order": {"agree": 6, "disagree": 0}, "mean_difference": 0.153, "mean_absolute_difference_as_percent_of_the_mean_size": 26.0, "mean_absolute_difference_in_changes_between_members_as_percent_of_their_mean_size": 4.6}, "B2GP-PLYP-D3(BJ) against ωB97M-V": {"on_each_member's_sign": {"agree": 4, "disagree": 0}, "on_each_pair's_order": {"agree": 6, "disagree": 0}, "mean_difference": 0.0, "mean_absolute_difference_as_percent_of_the_mean_size": 6.8, "mean_absolute_difference_in_changes_between_members_as_percent_of_their_mean_size": 7.1}, "CCSD(T) against ωB97M-V": {"on_each_member's_sign": {"agree": 4, "disagree": 0}, "on_each_pair's_order": {"agree": 6, "disagree": 0}, "mean_difference": -0.045, "mean_absolute_difference_as_percent_of_the_mean_size": 8.5, "mean_absolute_difference_in_changes_between_members_as_percent_of_their_mean_size": 5.8}}}, {"quantity": "the threshold at 0 K of dissociative ionisation, in eV", "methods_and_checks": ["A threshold is the least energy that an electron has to bring for the parts at rest, with no barrier or resonance calculated, and a negative one means that the step gives out energy. Single points in PySCF, in a triple-zeta basis with diffuse functions (quadruple zeta for CCSD(T)), on ωB97X-D3(BJ) structures, with a shared spin–orbit shift and, unless the value is vertical, zero-point energy. A member may never have been made. Each ion has the lowest form that any start reached. Other isomers weren't searched for, and may lie lower. The check that follows covers only the members that are marked as within it. On 16 measured thresholds of dissociative ionisation (of halomethanes, three hydrides and three carbonyls), ωB97M-V is off by a mean of 0.25 eV (2.1%), which passes the limit of 3% that was set beforehand, as do its trends."], "members": [{"member": "e⁻ + InH(NMe2) → In(NMe2)⁺ + H + 2 e⁻ (X = H)", "ωB97M-V": 7.96, "PBE0-D3(BJ)": 7.81, "r²SCAN-D4": 7.96, "B2GP-PLYP-D3(BJ)": 7.8, "CCSD(T)": 7.98}, {"member": "e⁻ + InMe(NMe2) → In(NMe2)⁺ + CH3 + 2 e⁻ (X = Me)", "ωB97M-V": 7.67, "PBE0-D3(BJ)": 7.56, "r²SCAN-D4": 7.52, "B2GP-PLYP-D3(BJ)": 7.55, "CCSD(T)": 7.7}, {"member": "e⁻ + InCl(NMe2) → In(NMe2)⁺ + Cl + 2 e⁻ (X = Cl)", "ωB97M-V": 9.32, "PBE0-D3(BJ)": 9.28, "r²SCAN-D4": 9.41, "B2GP-PLYP-D3(BJ)": 9.23, "CCSD(T)": 9.27}, {"member": "e⁻ + In(NMe2)2 → In(NMe2)⁺ + NMe2 + 2 e⁻ (X = NMe2, dimethylamido)", "ωB97M-V": 7.44, "PBE0-D3(BJ)": 7.34, "r²SCAN-D4": 7.43, "B2GP-PLYP-D3(BJ)": 7.45, "CCSD(T)": 7.6}], "agreement": {"margin": 0.05, "all methods": {"on_each_member's_sign": {"agree": 4, "disagree": 0}, "on_each_pair's_order": {"agree": 6, "disagree": 0}}, "PBE0-D3(BJ) against ωB97M-V": {"on_each_member's_sign": {"agree": 4, "disagree": 0}, "on_each_pair's_order": {"agree": 6, "disagree": 0}, "mean_difference": -0.1, "mean_absolute_difference_as_percent_of_the_mean_size": 1.2, "mean_absolute_difference_in_changes_between_members_as_percent_of_their_mean_size": 5.7}, "r²SCAN-D4 against ωB97M-V": {"on_each_member's_sign": {"agree": 4, "disagree": 0}, "on_each_pair's_order": {"agree": 6, "disagree": 0}, "mean_difference": -0.0175, "mean_absolute_difference_as_percent_of_the_mean_size": 0.8, "mean_absolute_difference_in_changes_between_members_as_percent_of_their_mean_size": 12.3}, "B2GP-PLYP-D3(BJ) against ωB97M-V": {"on_each_member's_sign": {"agree": 4, "disagree": 0}, "on_each_pair's_order": {"agree": 6, "disagree": 0}, "mean_difference": -0.09, "mean_absolute_difference_as_percent_of_the_mean_size": 1.2, "mean_absolute_difference_in_changes_between_members_as_percent_of_their_mean_size": 9.1}, "CCSD(T) against ωB97M-V": {"on_each_member's_sign": {"agree": 4, "disagree": 0}, "on_each_pair's_order": {"agree": 6, "disagree": 0}, "mean_difference": 0.04, "mean_absolute_difference_as_percent_of_the_mean_size": 0.8, "mean_absolute_difference_in_changes_between_members_as_percent_of_their_mean_size": 10.8}}}, {"quantity": "the threshold at 0 K of dissociative attachment, with the electron on what remains, in eV", "methods_and_checks": ["A threshold is the least energy that an electron has to bring for the parts at rest, with no barrier or resonance calculated, and a negative one means that the step gives out energy. Single points in PySCF, in a triple-zeta basis with diffuse functions (quadruple zeta for CCSD(T)), on ωB97X-D3(BJ) structures, with a shared spin–orbit shift and, unless the value is vertical, zero-point energy. A member may never have been made. Each ion has the lowest form that any start reached. Other isomers weren't searched for, and may lie lower. Thresholds of attachment aren't checked against measurements."], "members": [{"member": "e⁻ + InH(NMe2) → In(NMe2)⁻ + H (X = H)", "ωB97M-V": 0.99, "PBE0-D3(BJ)": 0.82, "r²SCAN-D4": 0.88, "B2GP-PLYP-D3(BJ)": 0.83, "CCSD(T)": 0.89}, {"member": "e⁻ + InMe(NMe2) → In(NMe2)⁻ + CH3 (X = Me)", "ωB97M-V": 0.7, "PBE0-D3(BJ)": 0.58, "r²SCAN-D4": 0.45, "B2GP-PLYP-D3(BJ)": 0.58, "CCSD(T)": 0.61}, {"member": "e⁻ + InCl(NMe2) → In(NMe2)⁻ + Cl (X = Cl)", "ωB97M-V": 2.35, "PBE0-D3(BJ)": 2.3, "r²SCAN-D4": 2.34, "B2GP-PLYP-D3(BJ)": 2.27, "CCSD(T)": 2.18}, {"member": "e⁻ + In(NMe2)2 → In(NMe2)⁻ + NMe2 (X = NMe2, dimethylamido)", "ωB97M-V": 0.47, "PBE0-D3(BJ)": 0.36, "r²SCAN-D4": 0.36, "B2GP-PLYP-D3(BJ)": 0.49, "CCSD(T)": 0.51}], "agreement": {"margin": 0.05, "all methods": {"on_each_member's_sign": {"agree": 4, "disagree": 0}, "on_each_pair's_order": {"agree": 6, "disagree": 0}}, "PBE0-D3(BJ) against ωB97M-V": {"on_each_member's_sign": {"agree": 4, "disagree": 0}, "on_each_pair's_order": {"agree": 6, "disagree": 0}, "mean_difference": -0.113, "mean_absolute_difference_as_percent_of_the_mean_size": 10.0, "mean_absolute_difference_in_changes_between_members_as_percent_of_their_mean_size": 6.2}, "r²SCAN-D4 against ωB97M-V": {"on_each_member's_sign": {"agree": 4, "disagree": 0}, "on_each_pair's_order": {"agree": 6, "disagree": 0}, "mean_difference": -0.12, "mean_absolute_difference_as_percent_of_the_mean_size": 10.6, "mean_absolute_difference_in_changes_between_members_as_percent_of_their_mean_size": 12.1}, "B2GP-PLYP-D3(BJ) against ωB97M-V": {"on_each_member's_sign": {"agree": 4, "disagree": 0}, "on_each_pair's_order": {"agree": 6, "disagree": 0}, "mean_difference": -0.085, "mean_absolute_difference_as_percent_of_the_mean_size": 8.4, "mean_absolute_difference_in_changes_between_members_as_percent_of_their_mean_size": 9.8}, "CCSD(T) against ωB97M-V": {"on_each_member's_sign": {"agree": 4, "disagree": 0}, "on_each_pair's_order": {"agree": 6, "disagree": 0}, "mean_difference": -0.08, "mean_absolute_difference_as_percent_of_the_mean_size": 8.9, "mean_absolute_difference_in_changes_between_members_as_percent_of_their_mean_size": 10.8}}}]}